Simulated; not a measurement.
{"formula": "LaGaO3", "space_group": "Pnma", "property": "surface energy and band edges", "of": {"face": "(0 0 1)", "termination": "2 O, with O at 0.87 Å beneath it as cut"}, "method": {"name": "r²SCAN on a slab, with HSE06 for the band edges that are marked so", "program": "dft", "known_error": "In our tests on ten faces, ionisation energies were on average 0.4 eV off in HSE06 and 0.8 in r²SCAN, and up to 1.1 and 1.7 too low (MgO), and seven faces' affinities 0.3 and 0.4 eV off on average, and up to 0.9 and 1.2; the surface energy is untested."}, "notes": ["The band edges are the crystal's own, and leave out the face's states in the gap.", "The cut breaks 14.0 La–O (2.41 to 2.62 Å) and 9.3 Ga–O (1.98 Å) bonds per nm², for the two new faces together.", "The slab is bare and stoichiometric. A learned potential (PET-OMat) chose its cut and starting positions, from which r²SCAN relaxed it, with its middle held. A reconstruction may have been missed.", "The remaining notes are on the crystal's structure and ground state.", "The gap in r²SCAN is typically 20 to 30% too narrow, by our tests."], "caution": "Some of these results are doubtful; see the notes after them.", "structure": {"cell": {"a": 5.501, "b": 7.782, "c": 5.523}, "sites": [["La", "4c", 0.0203, 0.25, 0.4947], ["Ga", "4a", 0, 0, 0], ["O", "4c", -0.0086, 0.25, 0.9307], ["O", "8d", 0.2262, 0.5371, 0.7267]], "relaxed_in": "r²SCAN", "starting_structure": "a measured one from the Crystallography Open Database", "slab": {"atoms": 60, "thickness_A": 16.6, "surface_cell": {"a": 5.5, "b": 7.78, "gamma": 90.0}}}, "values": {"surface_energy_J_per_m2": 1.38, "ionisation_energy_eV": 6.52, "electron_affinity_eV": 2.13, "ionisation_energy_hse06_eV": 7.21, "electron_affinity_hse06_eV": 1.79, "gap_at_face_eV": 3.17, "filled_surface_states_above_valence_top_eV": 0.17, "empty_surface_states_below_conduction_bottom_eV": 1.05, "tensile_surface_stress_averaged_over_directions_N_per_m": 2.2, "outer_atoms_move_out_from_slab_middle_A": {"O": -0.29}}, "ground_state": {"method": "r²SCAN", "program": "dft", "energy_above_hull_meV_per_atom": 0, "magnetic_order": "none"}, "notes_on_the_results": {"notes": ["The surface stress isn't converged with thickness: a thinner slab gives 1.7 N/m."]}, "run_times": {"this_property": ["The learned potential PET-OMat, first guess at the structure, which DFT may not use (20 atoms): 10 s on 4 vCPUs (AMD EPYC).", "The learned potential PET-OMat, screening and relaxations of candidate slabs, 4 runs (at most 128 atoms): from 86 s (1 face) to 10 min (12 faces) on 16 vCPUs (AMD EPYC), summing to 16 min.", "r²SCAN relaxation in a fixed cell, 6 runs (cell with vacuum): from 23 s (40 atoms, 9 k-points, 7 steps) to 1.7 min (100 atoms, 6 k-points, 9 steps) on 16 vCPUs (AMD EPYC), summing to 4.3 min.", "r²SCAN single point, 7 runs: from 10 s (20 atoms, 60 k-points) to 41 s (40 atoms, 12 k-points, cell with vacuum) on 4 vCPUs (AMD EPYC), summing to 2.8 min.", "r²SCAN single point, 5 runs (cell with vacuum): from 20 s (60 atoms, 6 k-points) to 64 s (100 atoms, 12 k-points) on 16 vCPUs (AMD EPYC), summing to 2.9 min.", "r²SCAN single point with band energies, 3 runs (12 k-points, cell with vacuum): from 62 s (60 atoms, bands at 22 k-points) to 3.2 min (100 atoms, bands at 18 k-points) on 16 vCPUs (AMD EPYC), summing to 5.3 min.", "r²SCAN single point with band energies, 2 runs (20 atoms, bands at 1 k-point): 7 s (24 k-points) and 9 s (32 k-points) on 4 vCPUs (AMD EPYC).", "HSE06 single point with band energies (20 atoms, 24 k-points, bands at 4 k-points): 20 s on 16 vCPUs (AMD EPYC).", "HSE06 single point, 3 runs (6 k-points, cell with vacuum): from 8.0 min (40 atoms) to 2.6 h (60 atoms) on 16 vCPUs (AMD EPYC), summing to 2.8 h.", "Together these used 53 vCPU-hours.", "These runs were for 3 cuts of its faces together."]}}